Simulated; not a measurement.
{"formula": "BaSrPt2Sn4", "space_group": "Amm2", "property": "orbital make-up of the electronic states", "method": {"name": "r²SCAN, with Löwdin's projections of the states", "program": "our DFT code", "known_error": "In our tests on 61 crystals, our DFT code and VASP agreed within 0.05 eV on a centre and 1 point on a share nine times in ten, but another choice of orbitals often changes a share by 10 to 60% of itself, and typically moves a centre by 0.1 eV, or by 0.3 for an early metal's d and 0.7 for a metal's p."}, "notes": ["Our DFT code projects the states on free atoms' orbitals, made orthogonal by Löwdin's method, and our own script averages over energy, so counts and shares are approximate.", "A shell's centre is the mean energy of the middle 80% of its filled states, over all its element's atoms, and its marks are the means around their 10% and 90% points. Its count includes its share of the bonds, so a formally empty shell has one too.", "Energies are from the Fermi level, and states are counted down to −12 eV, or −17 for Ba 5p, Sn 5s and Sn 5p. A shell may have gaps between its marks, so its centre is a mean and needn't be a level. Weight in a distant band can pull a mark far out, and the centre too.", "Densities of states are of both spins, and are converged to about 5%, except beside narrow peaks and in dips. Those at the Fermi level are averaged over about 0.1 eV, so beside a steep edge they take in its tail.", "The rest of the states lies in shells that aren't named, such as most elements' outer s, or in no orbital, as between the atoms. Most metals' empty p shells aren't projected on, so their neighbours' counts and shares take in part of that weight.", "The empty d shells of Ba and Sr are projected on for the shares, and not for the counts.", "The d shells of Ba and Sr are wide enough to take in part of the neighbours' states, so their weight at the Fermi level can be too high.", "These states are calculated without spin–orbit coupling, which would split Ba 5p, Pt 5d and Sn 5p."], "structure": {"cell": {"a": 7.692, "b": 4.417, "c": 12.481}, "sites": [["Ba", "2a", 0, 0, 0], ["Sr", "2b", 0.5, 0, 0.1162], ["Pt", "2a", 0, 0, 0.2706], ["Pt", "2b", 0.5, 0, 0.8447], ["Sn", "4c", 0.2024, 0, 0.7164], ["Sn", "4c", 0.3013, 0, 0.3964]], "relaxed_in": "r²SCAN", "starting_structure": "a calculated one from the Open Quantum Materials Database"}, "values": {"filled_shells": {"Ba 5p": {"electrons_per_atom": 6.0, "centre_eV": -13.94, "lower_mark_eV": -14.1, "upper_mark_eV": -13.3}, "Pt 5d": {"electrons_per_atom": 9.1, "centre_eV": -3.56, "lower_mark_eV": -5.1, "upper_mark_eV": -2.0}, "Sn 5s": {"electrons_per_atom": 1.6, "centre_eV": -7.34, "lower_mark_eV": -9.8, "upper_mark_eV": -2.2}, "Sn 5p": {"electrons_per_atom": 3.0, "centre_eV": -2.97, "lower_mark_eV": -6.9, "upper_mark_eV": -0.6}}, "states_at_the_fermi_level_per_eV_per_atom": 0.36, "mean_states_per_eV_per_atom_in_ranges_from_the_fermi_level": {"−1.5 to 0 eV": 0.45, "−0.3 to 0 eV": 0.35, "0 to 0.3 eV": 0.33, "0 to 1.5 eV": 0.35}, "shares_at_the_fermi_level_percent": {"Sn 5p": 49, "Pt 5d": 14, "Ba 5d": 12, "Sr 4d": 10, "Sn 5s": 7, "the rest": 8}, "states_at_the_fermi_level_per_eV_per_atom_of_its_element": {"Ba 5d": 0.35, "Sr 4d": 0.28, "Pt 5d": 0.2, "Sn 5s": 0.051, "Sn 5p": 0.36}}, "ground_state": {"method": "r²SCAN", "program": "our DFT code", "energy_above_hull_meV_per_atom": 20, "magnetic_order": "none"}, "notes_on_the_results": {"notes": ["Within 1.5 eV of the Fermi level the density of states, per eV and atom and averaged over about 0.1 eV, is highest (0.78) at the upper end of that range. Within 1.5 eV of the Fermi level it is lowest (0.24) at +0.80 eV."]}, "run_times": {"this_property": ["Our DFT code, r²SCAN single point with density of states, 2 runs (8 atoms, 405 k-points, 2,304-point k-mesh for the density of states): 50 to 64 s each on 16 vCPUs (AMD EPYC).", "Of these, the runs added for the analysis of the shells (methods run: r²SCAN) used 17 vCPU-minutes.", "Of these, the runs added for the analysis of the Fermi level (methods run: r²SCAN) used 13 vCPU-minutes.", "A calculation may also rest on runs that weren't added for it."]}}